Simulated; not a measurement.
{"material": "amorphous SiO₂/largely crystalline HfO₂ with an oxide layer of 50% Ge and 50% Ra", "family": "dipole layers between amorphous silica and largely crystalline hafnia", "design": {"dopant": "Ra", "codopant": "Ge", "share": 50}, "added_cations_1e14_per_cm2": {"Ge": 3.63, "Ra": 3.63}, "method": "Learned potentials made this structure. NEP89 quenched the two films, and PET-MAD relaxed them, and then, with every mass set to 25 u, melted the middle of the stack at 5000 K, held it at 3200 K for 4.5 ps, cooled it to 1400 K in 9 ps and then to 100 K, and relaxed it. r²SCAN at 500 eV (PAW, Γ point, dipole correction) then relaxed it for up to 12 steps, towards 0.12 eV/Å. Atoms tagged 0 stayed where the potentials put them, and those tagged 2 moved as one body. The undoped stacks' and crystalline oxides' values were calculated beforehand in the DFT code, with the same PAW files. A threshold shift is the vacuum step of a blank, which is the same stack with a layer of HfO₂, less this stack's.", "check_against_measurements": "This method missed its check: for six elements, differences between mean shifts were 0.32 V off, where 0.25 was allowed and predicting no change gives 0.44. That supports a large change's direction, and not its size. The other quantities are unchecked. No measured shift was compared for Ge. No measured shift was compared for Ra.", "limits": "There is no silicon channel, gate metal or fixed charge, and the layer was put at the interface by hand. The potentials have no explicit long-range electrostatics. PET-MAD's energies favour large dipoles more than r²SCAN's do, so it probably exaggerates differences between layers. The slab's free faces can set its gap. The melt's height is fixed by an assumed volume for each oxide, which the added thickness mostly repeats.", "note": "This is one small glass. Its step scatters from glass to glass by 0.6 to 1.2 V, depending on the layer, so only the mean of many is a prediction. A state's shares are as the DFT code divides it among the atoms, and another division would give other shares.", "zero_of_the_shifts": "The blank only adds HfO₂ to HfO₂, which should shift nothing, yet its vacuum step lies 0.26 ± 0.05 V from that of the stack with no layer, for an unknown cause. So the zero of these shifts is unsure by about that much, and those from the blank were mostly more negative than the measured ones.", "threshold_shift_of_all_cells_V": {"mean": -0.895, "standard_error": 0.082, "cells": 118, "mean_from_the_stack_with_no_layer": -0.644}, "r2SCAN": {"vacuum_step_hafnia_less_silica_eV": -2.562, "slab_gap_eV": 2.321, "highest_filled_state_shares": {"O": 0.95, "Si": 0.04, "Hf": 0.0, "Ra": 0.01, "Ge": 0.0}, "lowest_empty_state_shares": {"O": 0.4, "Si": 0.0, "Hf": 0.59, "Ra": 0.0, "Ge": 0.01}, "threshold_shift_V": 1.417, "largest_force_left_eV_per_angstrom": 0.999, "dopants": {"Ge": {"effective_coordination_number": 3.93, "oxygen_bond_angstrom": 1.754, "share_of_its_oxygens_on_Si": 0.27, "share_of_its_oxygens_on_Hf": 0.53}, "Ra": {"effective_coordination_number": 4.88, "oxygen_bond_angstrom": 2.755, "share_of_its_oxygens_on_Si": 0.22, "share_of_its_oxygens_on_Hf": 0.61}}, "Si_O_Si_bridges": 45, "oxygens_on_one_Si": 6, "O_O_bonds": 0}, "structure_from_the_learned_potentials": {"cell_angstrom": [10.5, 10.5, 30.0], "elements": "O O O O O O O O O Si O O Si Si O Si Si Si O O O O O O O Si O O O O O Si O O O O O O O O O O Si Si Si O Si O O O Si O O O Si Si O O Si Si Si O Si O Si Si O O Si O Si Si O Hf O O Hf Hf Hf O O Hf Hf O O O O Hf O O O O Hf Hf Hf Hf Hf O O O O Hf Hf O O O Hf O Hf O O O Hf Hf O O Hf O O Hf O Hf O O O Hf Hf O O O O O O Hf O O O O O O O O O O O Ra Ra O O Ge O O Ra O Ge O Ge O O O O O Ra Ge", "tags": "01101110110101000101001000100111001000011100110111111101000100000100111121112212122111121122111111222112222212221121222222121221111122122212111111111111111111111111", "positions_angstrom": [[2.528, 2.356, 8.022], [2.552, 8.066, 11.204], [0.481, 0.001, 10.586], [9.384, 2.866, 5.749], [2.13, 1.223, 12.312], [0.359, 4.436, 12.622], [9.348, 9.284, 13.242], [5.701, 1.542, 8.407], [4.375, 1.75, 10.555], [1.511, 7.443, 10.131], [9.777, 0.232, 6.019], [1.272, 5.962, 10.743], [1.121, 2.605, 8.796], [8.015, 9.84, 12.447], [4.651, 5.591, 5.479], [5.046, 5.304, 8.634], [5.757, 1.38, 6.794], [9.797, 9.523, 10.021], [10.267, 6.33, 7.835], [7.692, 0.861, 12.893], [6.161, 8.542, 8.137], [0.676, 4.146, 8.639], [4.45, 0.072, 12.608], [8.3, 8.687, 6.467], [2.06, 7.514, 8.62], [2.782, 2.344, 6.403], [1.33, 8.281, 13.496], [6.246, 7.569, 5.694], [6.214, 5.723, 7.602], [8.46, 9.796, 10.898], [0.034, 8.098, 10.239], [10.38, 5.518, 11.454], [2.756, 3.814, 5.715], [6.211, 10.37, 6.32], [7.108, 2.176, 10.671], [10.495, 1.789, 7.954], [9.468, 9.701, 8.473], [2.093, 6.323, 6.31], [4.251, 1.66, 6.181], [5.258, 8.875, 10.687], [1.334, 2.447, 10.35], [7.435, 7.337, 10.181], [6.706, 8.83, 6.64], [8.045, 3.649, 6.336], [2.671, 7.613, 12.742], [4.456, 2.68, 12.872], [3.29, 5.213, 6.298], [9.77, 7.395, 14.912], [9.761, 1.899, 11.828], [4.877, 6.617, 9.554], [3.809, 1.461, 12.032], [5.481, 3.97, 9.492], [6.66, 9.038, 12.911], [9.81, 6.726, 12.445], [1.117, 7.121, 7.349], [8.103, 2.217, 12.008], [1.428, 1.684, 5.754], [7.371, 4.934, 5.507], [9.78, 4.975, 8.601], [0.733, 1.382, 11.372], [6.162, 5.963, 5.996], [6.855, 2.518, 6.359], [9.676, 9.382, 6.902], [8.59, 4.231, 7.775], [10.389, 1.69, 6.323], [6.052, 7.814, 9.624], [3.717, 4.89, 7.828], [0.492, 8.458, 6.657], [5.149, 9.145, 12.251], [9.414, 5.091, 10.229], [5.706, 2.387, 9.795], [10.208, 7.936, 13.439], [3.492, 9.115, 24.521], [5.187, 1.506, 20.339], [5.183, 2.916, 18.715], [7.01, 5.544, 20.86], [1.744, 2.714, 24.09], [1.744, 7.963, 24.088], [1.106, 4.616, 17.32], [6.995, 6.674, 24.457], [3.531, 2.741, 20.602], [3.493, 5.299, 22.99], [5.244, 7.962, 24.089], [6.348, 8.026, 19.358], [7.919, 3.525, 12.86], [7.004, 0.275, 20.836], [8.896, 8.793, 17.207], [10.497, 0.049, 22.99], [10.416, 0.53, 20.691], [1.698, 0.481, 18.658], [10.491, 3.865, 24.514], [5.242, 9.429, 22.701], [1.808, 1.672, 20.337], [7.443, 7.53, 17.837], [5.245, 6.744, 20.383], [3.31, 9.622, 18.899], [6.84, 4.075, 19.038], [0.856, 9.035, 16.999], [10.494, 6.675, 24.457], [3.495, 1.425, 24.463], [1.744, 4.178, 22.699], [10.385, 9.669, 18.828], [3.511, 4.127, 19.08], [8.746, 9.433, 22.697], [1.746, 1.452, 22.509], [8.747, 6.704, 22.503], [8.744, 2.712, 24.083], [10.494, 9.116, 24.515], [8.502, 1.499, 20.484], [6.991, 3.863, 24.51], [5.24, 1.45, 22.503], [6.995, 1.423, 24.454], [8.836, 6.495, 20.39], [1.906, 6.818, 20.342], [5.244, 6.701, 22.505], [3.695, 9.311, 16.994], [5.242, 2.713, 24.084], [8.743, 4.182, 22.696], [8.749, 1.453, 22.501], [10.493, 5.298, 22.988], [1.746, 6.7, 22.505], [6.994, 0.047, 22.988], [1.502, 3.309, 19.173], [3.494, 3.866, 24.516], [2.198, 5.867, 18.631], [6.993, 5.298, 22.988], [3.494, 0.048, 22.994], [3.698, 7.954, 20.034], [4.269, 1.702, 15.489], [1.34, 8.603, 19.667], [3.507, 5.489, 20.846], [5.0, 0.214, 18.846], [1.746, 9.427, 22.697], [8.745, 7.965, 24.085], [6.869, 2.779, 20.58], [3.493, 6.674, 24.46], [10.494, 1.424, 24.46], [5.241, 4.18, 22.694], [3.364, 0.257, 20.814], [6.994, 9.114, 24.514], [9.153, 8.28, 19.72], [2.421, 3.344, 14.33], [6.473, 7.194, 16.252], [9.038, 0.859, 18.424], [4.15, 8.151, 13.184], [3.955, 6.716, 16.093], [6.049, 0.3, 16.451], [9.016, 3.276, 19.42], [0.102, 5.759, 20.782], [10.245, 7.774, 16.54], [1.032, 5.34, 15.387], [5.231, 5.446, 18.818], [1.932, 0.643, 15.55], [2.678, 6.062, 13.256], [9.13, 2.548, 17.8], [5.176, 4.52, 14.974], [4.221, 3.168, 14.542], [8.051, 5.782, 18.58], [10.339, 6.32, 17.449], [2.972, 4.049, 17.094], [7.55, 3.093, 17.256], [10.427, 2.976, 16.757], [7.797, 4.906, 14.824], [1.579, 4.779, 13.837]]}, "structure_after_r2SCAN": {"cell_angstrom": [10.5, 10.5, 30.0], "elements": "O O O O O O O O O Si O O Si Si O Si Si Si O O O O O O O Si O O O O O Si O O O O O O O O O O Si Si Si O Si O O O Si O O O Si Si O O Si Si Si O Si O Si Si O O Si O Si Si O Hf O O Hf Hf Hf O O Hf Hf O O O O Hf O O O O Hf Hf Hf Hf Hf O O O O Hf Hf O O O Hf O Hf O O O Hf Hf O O Hf O O Hf O Hf O O O Hf Hf O O O O O O Hf O O O O O O O O O O O Ra Ra O O Ge O O Ra O Ge O Ge O O O O O Ra Ge", "tags": "01101110110101000101001000100111001000011100110111111101000100000100111121112212122111121122111111222112222212221121222222121221111122122212111111111111111111111111", "positions_angstrom": [[2.528, 2.356, 8.022], [2.475, 8.102, 11.183], [0.467, -0.016, 10.587], [9.384, 2.866, 5.749], [2.136, 1.199, 12.279], [0.311, 4.454, 12.59], [9.266, 9.274, 13.237], [5.701, 1.542, 8.407], [4.354, 1.777, 10.52], [1.469, 7.443, 10.111], [9.777, 0.232, 6.019], [1.234, 5.956, 10.697], [1.121, 2.605, 8.796], [7.97, 9.843, 12.41], [4.651, 5.591, 5.479], [5.046, 5.304, 8.634], [5.757, 1.38, 6.794], [9.787, 9.52, 10.019], [10.267, 6.33, 7.835], [7.631, 0.855, 12.87], [6.161, 8.542, 8.137], [0.676, 4.146, 8.639], [4.496, 0.155, 12.585], [8.3, 8.687, 6.467], [2.06, 7.514, 8.62], [2.782, 2.344, 6.403], [1.255, 8.288, 13.465], [6.246, 7.569, 5.694], [6.214, 5.723, 7.602], [8.417, 9.741, 10.858], [-0.012, 8.079, 10.172], [10.354, 5.526, 11.439], [2.756, 3.814, 5.715], [6.211, 10.37, 6.32], [7.112, 2.118, 10.63], [10.495, 1.789, 7.954], [9.468, 9.701, 8.473], [2.093, 6.323, 6.31], [4.251, 1.66, 6.181], [5.104, 8.99, 10.575], [1.281, 2.437, 10.35], [7.036, 7.178, 10.476], [6.706, 8.83, 6.64], [8.045, 3.649, 6.336], [2.595, 7.641, 12.722], [4.371, 2.809, 12.785], [3.29, 5.213, 6.298], [9.675, 7.317, 14.84], [9.751, 1.841, 11.869], [4.718, 6.652, 9.465], [3.786, 1.513, 12.015], [5.515, 4.005, 9.543], [6.609, 8.986, 12.769], [9.737, 6.763, 12.354], [1.117, 7.121, 7.349], [8.1, 2.191, 11.988], [1.428, 1.684, 5.754], [7.371, 4.934, 5.507], [9.78, 4.975, 8.601], [0.726, 1.364, 11.386], [6.162, 5.963, 5.996], [6.855, 2.518, 6.359], [9.676, 9.382, 6.902], [8.59, 4.231, 7.775], [10.389, 1.69, 6.323], [5.894, 7.841, 9.616], [3.717, 4.89, 7.828], [0.492, 8.458, 6.657], [5.079, 9.21, 12.173], [9.369, 5.105, 10.213], [5.704, 2.38, 9.796], [10.136, 7.921, 13.421], [3.257, 9.014, 24.368], [4.953, 1.395, 20.179], [4.902, 2.78, 18.564], [6.772, 5.401, 20.717], [1.508, 2.614, 23.938], [1.509, 7.863, 23.936], [0.837, 4.466, 17.207], [6.76, 6.574, 24.304], [3.291, 2.609, 20.478], [3.257, 5.199, 22.838], [5.008, 7.862, 23.936], [6.177, 7.902, 19.327], [7.923, 3.586, 12.655], [6.786, 0.182, 20.698], [8.743, 8.732, 17.072], [10.262, -0.051, 22.837], [10.175, 0.415, 20.593], [1.459, 0.377, 18.55], [10.256, 3.764, 24.362], [5.007, 9.329, 22.548], [1.555, 1.551, 20.208], [7.246, 7.526, 17.74], [5.027, 6.596, 20.214], [3.081, 9.531, 18.757], [6.581, 3.915, 18.781], [0.714, 8.852, 16.993], [10.259, 6.575, 24.304], [3.26, 1.324, 24.31], [1.509, 4.078, 22.546], [10.166, 9.529, 18.722], [3.249, 3.98, 18.942], [8.511, 9.333, 22.544], [1.51, 1.352, 22.356], [8.512, 6.604, 22.35], [8.508, 2.612, 23.931], [10.259, 9.016, 24.362], [8.263, 1.417, 20.316], [6.756, 3.763, 24.357], [5.005, 1.35, 22.35], [6.76, 1.323, 24.301], [8.586, 6.301, 20.186], [1.664, 6.684, 20.188], [5.008, 6.601, 22.353], [3.403, 9.378, 16.832], [5.007, 2.613, 23.931], [8.508, 4.081, 22.543], [8.514, 1.353, 22.348], [10.258, 5.198, 22.836], [1.511, 6.6, 22.353], [6.759, -0.054, 22.835], [1.213, 3.177, 19.11], [3.258, 3.766, 24.364], [1.939, 5.691, 18.493], [6.757, 5.198, 22.836], [3.258, -0.052, 22.842], [3.467, 7.75, 19.697], [4.204, 1.727, 15.341], [1.089, 8.502, 19.66], [3.258, 5.368, 20.72], [4.802, 0.077, 18.727], [1.511, 9.327, 22.544], [8.51, 7.865, 23.932], [6.628, 2.671, 20.391], [3.258, 6.573, 24.308], [10.259, 1.324, 24.308], [5.006, 4.079, 22.542], [3.141, 0.126, 20.688], [6.759, 9.014, 24.361], [8.901, 8.098, 19.546], [2.288, 3.306, 14.22], [6.062, 7.64, 16.29], [8.859, 0.74, 18.322], [4.102, 8.182, 13.084], [3.698, 6.665, 16.172], [5.896, 0.136, 16.302], [8.757, 3.205, 19.217], [-0.136, 5.617, 20.651], [10.071, 7.632, 16.493], [1.06, 5.411, 15.391], [4.954, 5.305, 18.661], [1.795, 0.803, 15.672], [2.608, 6.081, 13.186], [8.868, 2.408, 17.618], [4.895, 4.694, 14.801], [4.09, 3.226, 14.498], [7.706, 5.675, 18.372], [10.066, 6.172, 17.405], [2.669, 3.76, 17.011], [7.222, 2.758, 17.152], [10.21, 2.813, 16.618], [6.699, 5.641, 12.755], [1.51, 4.79, 13.826]]}, "run_times": ["melt and quench of 2 cells with the learned potential PET-MAD, 64 runs (164 atoms): 2,034 to 4,594 s each on 4 vCPUs (AMD EPYC, Intel Xeon).", "r²SCAN relaxation, 128 runs (164 atoms): 271 to 3,019 s each on 16 vCPUs (AMD EPYC, Intel Xeon).", "HSE06 single point, 4 runs (164 atoms): 438 to 837 s each on 16 vCPUs (AMD EPYC, Intel Xeon)."]}